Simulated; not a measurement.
{"material": "amorphous SiO₂/largely crystalline HfO₂ with an oxide layer of Be", "family": "dipole layers between amorphous silica and largely crystalline hafnia", "design": {"dopant": "Be", "codopant": null, "share": 50}, "added_cations_1e14_per_cm2": {"Be": 7.26}, "method": "Learned potentials made this structure. NEP89 quenched the two films, and PET-MAD relaxed them, and then, with every mass set to 25 u, melted the middle of the stack at 5000 K, held it at 3200 K for 4.5 ps, cooled it to 1400 K in 9 ps and then to 100 K, and relaxed it. r²SCAN at 500 eV (PAW, Γ point, dipole correction) then relaxed it for up to 12 steps, towards 0.12 eV/Å. Atoms tagged 0 stayed where the potentials put them, and those tagged 2 moved as one body. The undoped stacks' and crystalline oxides' values were calculated beforehand in the DFT code, with the same PAW files. A threshold shift is the vacuum step of a blank, which is the same stack with a layer of HfO₂, less this stack's.", "check_against_measurements": "This method missed its check: for six elements, differences between mean shifts were 0.32 V off, where 0.25 was allowed and predicting no change gives 0.44. That supports a large change's direction, and not its size. The other quantities are unchecked. No measured shift was compared for Be.", "limits": "There is no silicon channel, gate metal or fixed charge, and the layer was put at the interface by hand. The potentials have no explicit long-range electrostatics. PET-MAD's energies favour large dipoles more than r²SCAN's do, so it probably exaggerates differences between layers. The slab's free faces can set its gap. The melt's height is fixed by an assumed volume for each oxide, which the added thickness mostly repeats.", "note": "This is one small glass. Its step scatters from glass to glass by 0.6 to 1.2 V, depending on the layer, so only the mean of many is a prediction. A state's shares are as the DFT code divides it among the atoms, and another division would give other shares.", "zero_of_the_shifts": "The blank only adds HfO₂ to HfO₂, which should shift nothing, yet its vacuum step lies 0.26 ± 0.05 V from that of the stack with no layer, for an unknown cause. So the zero of these shifts is unsure by about that much, and those from the blank were mostly more negative than the measured ones.", "threshold_shift_of_all_cells_V": {"mean": 0.151, "standard_error": 0.078, "cells": 127, "mean_from_the_stack_with_no_layer": 0.411}, "r2SCAN": {"vacuum_step_hafnia_less_silica_eV": 0.064, "slab_gap_eV": 3.71, "highest_filled_state_shares": {"Si": 0.0, "O": 0.96, "Hf": 0.04, "Be": 0.0}, "lowest_empty_state_shares": {"Si": 0.03, "O": 0.41, "Hf": 0.52, "Be": 0.04}, "threshold_shift_V": -1.669, "largest_force_left_eV_per_angstrom": 0.737, "dopants": {"Be": {"effective_coordination_number": 3.08, "oxygen_bond_angstrom": 1.565, "share_of_its_oxygens_on_Si": 0.67, "share_of_its_oxygens_on_Hf": 0.48}}, "Si_O_Si_bridges": 37, "oxygens_on_one_Si": 22, "O_O_bonds": 0}, "structure_from_the_learned_potentials": {"cell_angstrom": [10.5, 10.5, 28.0], "elements": "Si Si O O Si O O Si O Si Si Si O O O O Si Si O O O O Si O O O O O Si O Si O O O O O Si O Si O Si O O O O O O O O O Si O Si Si Si Si O Si O O O O O Si Si O O O O O O Si O Hf O Hf O O O O O O O O O Hf O Hf Hf O O O O O O Hf Hf O Hf Hf O O O O O O Hf Hf O Hf Hf Hf O O Hf O Hf O O Hf O Hf O O Hf Hf O Hf O O O O O O Hf O O O O Hf O Hf O O Be O O O Be Be Be Be Be O O O Be O O Be", "tags": "0110000100011010001011010101101001010110101110000001011100011110110101012221211111212112122112121111211222211121222122222222121122211122112211111111111111111111", "positions_angstrom": [[4.136, 7.156, 6.542], [8.821, 9.792, 13.304], [7.628, 2.274, 11.233], [8.192, 3.64, 8.861], [0.783, 10.255, 6.194], [3.46, 0.611, 9.226], [5.888, 6.121, 8.761], [2.53, 7.53, 10.959], [10.328, 5.417, 8.139], [1.398, 2.364, 6.688], [1.23, 7.497, 6.113], [8.573, 7.887, 17.29], [7.212, 8.115, 10.923], [1.045, 3.868, 6.264], [5.021, 2.347, 10.356], [9.166, 0.664, 9.059], [3.33, 0.616, 7.619], [4.938, 7.411, 9.158], [4.164, 7.379, 10.557], [4.761, 0.127, 7.08], [4.946, 6.297, 12.961], [7.585, 6.091, 13.717], [5.347, 4.935, 7.739], [5.621, 10.288, 11.021], [4.253, 4.158, 8.648], [4.984, 7.614, 15.297], [7.31, 9.97, 7.295], [1.474, 6.746, 9.991], [8.846, 8.024, 11.028], [4.71, 5.647, 6.423], [8.508, 3.378, 10.44], [0.608, 2.029, 8.069], [0.932, 1.259, 5.559], [1.118, 0.804, 10.377], [3.703, 7.352, 8.101], [2.432, 3.1, 10.285], [5.804, 9.42, 7.364], [4.162, 4.372, 11.617], [8.73, 5.556, 12.669], [8.168, 1.87, 6.914], [10.488, 1.56, 9.482], [9.794, 10.191, 6.791], [8.066, 0.699, 13.313], [2.641, 5.069, 13.909], [2.278, 6.938, 12.369], [0.265, 6.257, 5.67], [1.03, 7.616, 7.743], [5.348, 8.243, 6.295], [2.071, 10.156, 7.212], [5.714, 8.797, 8.867], [7.937, 3.423, 7.287], [10.022, 2.797, 10.414], [8.584, 0.428, 7.538], [4.884, 1.144, 11.43], [3.953, 3.562, 10.176], [10.085, 3.878, 14.772], [6.418, 3.913, 7.11], [10.377, 4.962, 6.577], [2.784, 7.264, 5.685], [2.409, 9.161, 11.094], [9.276, 9.424, 11.764], [8.351, 4.727, 11.329], [5.621, 1.603, 12.804], [0.256, 6.779, 8.908], [4.122, 4.931, 13.13], [9.375, 6.929, 12.093], [2.973, 2.084, 6.989], [9.517, 7.62, 9.588], [0.846, 8.879, 5.343], [9.932, 4.9, 13.531], [8.918, 4.305, 6.332], [7.203, 1.958, 12.776], [3.6, 0.374, 22.593], [10.22, 7.372, 21.129], [6.086, 2.122, 20.829], [6.514, 5.35, 18.645], [6.083, 5.621, 20.836], [5.177, 0.383, 18.888], [0.1, 3.837, 18.911], [8.775, 4.004, 15.772], [7.119, 8.627, 17.462], [5.116, 7.159, 18.947], [0.834, 9.12, 20.837], [7.686, 8.659, 13.811], [0.832, 5.623, 20.843], [1.184, 9.28, 18.246], [7.415, 3.196, 13.758], [2.307, 2.123, 22.221], [3.3, 8.984, 15.35], [8.848, 3.871, 22.598], [8.809, 2.127, 20.634], [9.846, 8.695, 17.801], [2.736, 2.024, 15.349], [3.562, 2.129, 20.637], [0.171, 0.344, 19.083], [10.219, 3.872, 21.126], [4.195, 1.535, 17.51], [0.003, 2.454, 14.172], [2.729, 3.974, 15.775], [9.435, 4.728, 17.608], [6.084, 9.121, 20.834], [10.066, 9.786, 14.334], [5.628, 2.492, 16.456], [3.56, 9.12, 20.641], [3.598, 3.871, 22.596], [8.806, 5.621, 20.641], [2.306, 5.621, 22.226], [5.287, 9.112, 18.006], [0.718, 4.443, 15.87], [1.157, 2.031, 18.56], [2.305, 9.12, 22.224], [0.996, 1.036, 15.163], [8.848, 0.374, 22.588], [8.847, 7.372, 22.599], [7.554, 9.12, 22.222], [2.795, 3.132, 17.686], [10.222, 0.372, 21.121], [6.407, 3.87, 22.647], [3.557, 5.621, 20.639], [7.556, 2.123, 22.218], [3.597, 7.371, 22.594], [4.972, 0.372, 21.123], [6.409, 0.374, 22.647], [1.157, 3.87, 22.653], [3.17, 6.444, 18.546], [7.554, 5.62, 22.224], [2.523, 0.529, 18.189], [6.586, 3.823, 15.475], [1.159, 0.373, 22.647], [1.157, 7.374, 22.657], [6.406, 7.372, 22.65], [1.774, 7.614, 14.811], [6.152, 5.533, 16.59], [8.87, 7.318, 15.807], [4.969, 3.871, 21.122], [8.808, 9.118, 20.639], [4.781, 4.175, 14.46], [4.23, 9.209, 13.378], [0.834, 2.124, 20.834], [4.969, 7.37, 21.123], [2.049, 10.068, 13.94], [5.717, 7.955, 13.418], [5.05, 4.18, 19.001], [7.788, 3.93, 18.169], [4.887, 6.262, 16.089], [1.406, 9.65, 16.2], [4.557, 10.27, 16.418], [3.534, 5.676, 16.701], [8.192, 7.303, 14.514], [6.369, 9.246, 10.358], [2.43, 10.387, 10.138], [2.933, 9.943, 12.608], [0.872, 8.94, 14.726], [3.394, 8.28, 17.496], [0.288, 1.792, 16.826], [3.266, 0.915, 11.812], [2.195, 1.814, 10.974], [1.459, 7.288, 18.844], [8.479, 6.453, 18.145], [2.019, 6.535, 13.749]]}, "structure_after_r2SCAN": {"cell_angstrom": [10.5, 10.5, 28.0], "elements": "Si Si O O Si O O Si O Si Si Si O O O O Si Si O O O O Si O O O O O Si O Si O O O O O Si O Si O Si O O O O O O O O O Si O Si Si Si Si O Si O O O O O Si Si O O O O O O Si O Hf O Hf O O O O O O O O O Hf O Hf Hf O O O O O O Hf Hf O Hf Hf O O O O O O Hf Hf O Hf Hf Hf O O Hf O Hf O O Hf O Hf O O Hf Hf O Hf O O O O O O Hf O O O O Hf O Hf O O Be O O O Be Be Be Be Be O O O Be O O Be", "tags": "0110000100011010001011010101101001010110101110000001011100011110110101012221211111212112122112121111211222211121222122222222121122211122112211111111111111111111", "positions_angstrom": [[4.136, 7.156, 6.542], [9.149, 9.69, 13.298], [7.765, 2.116, 11.168], [8.192, 3.64, 8.861], [0.783, 10.255, 6.194], [3.46, 0.611, 9.226], [5.888, 6.121, 8.761], [2.529, 7.54, 10.958], [10.328, 5.417, 8.139], [1.398, 2.364, 6.688], [1.23, 7.497, 6.113], [9.163, 7.883, 17.068], [7.303, 8.231, 10.998], [1.045, 3.868, 6.264], [5.121, 2.387, 10.305], [9.166, 0.664, 9.059], [3.33, 0.616, 7.619], [4.938, 7.411, 9.158], [4.146, 7.319, 10.537], [4.761, 0.127, 7.08], [5.426, 6.45, 12.717], [7.963, 5.843, 13.774], [5.347, 4.935, 7.739], [5.759, 10.387, 10.858], [4.253, 4.158, 8.648], [5.423, 7.762, 15.144], [7.31, 9.97, 7.295], [1.456, 6.749, 10.003], [8.945, 8.037, 10.987], [4.71, 5.647, 6.423], [8.547, 3.313, 10.413], [0.608, 2.029, 8.069], [0.932, 1.259, 5.559], [1.168, 0.836, 10.386], [3.703, 7.352, 8.101], [2.542, 3.172, 10.435], [5.804, 9.42, 7.364], [4.475, 4.52, 11.486], [8.972, 5.44, 12.553], [8.168, 1.87, 6.914], [10.514, 1.548, 9.486], [9.794, 10.191, 6.791], [8.174, 0.47, 13.255], [3.187, 5.307, 13.791], [2.202, 7.087, 12.398], [0.265, 6.257, 5.67], [1.03, 7.616, 7.743], [5.348, 8.243, 6.295], [2.071, 10.156, 7.212], [5.714, 8.797, 8.867], [7.937, 3.423, 7.287], [10.087, 2.822, 10.368], [8.584, 0.428, 7.538], [5.021, 1.19, 11.38], [4.055, 3.606, 10.189], [10.602, 3.881, 14.404], [6.418, 3.913, 7.11], [10.377, 4.962, 6.577], [2.784, 7.264, 5.685], [2.524, 9.176, 11.008], [9.54, 9.358, 11.728], [8.352, 4.646, 11.291], [5.789, 1.576, 12.76], [0.256, 6.779, 8.908], [4.607, 5.093, 12.981], [9.432, 6.852, 11.935], [2.973, 2.084, 6.989], [9.504, 7.661, 9.497], [0.846, 8.879, 5.343], [10.35, 4.856, 13.135], [8.918, 4.305, 6.332], [7.399, 1.8, 12.729], [4.427, 0.368, 22.246], [11.047, 7.366, 20.783], [6.913, 2.117, 20.482], [7.084, 5.393, 18.284], [6.91, 5.616, 20.49], [6.011, 0.395, 18.666], [0.654, 3.941, 18.499], [9.325, 4.042, 15.415], [7.745, 8.696, 17.065], [5.762, 7.188, 18.587], [1.661, 9.114, 20.49], [8.132, 8.47, 13.836], [1.659, 5.617, 20.496], [1.802, 9.334, 18.008], [7.763, 3.016, 13.672], [3.134, 2.117, 21.874], [3.799, 9.229, 15.23], [9.675, 3.865, 22.251], [9.636, 2.122, 20.287], [10.484, 8.68, 17.436], [3.002, 2.243, 14.684], [4.389, 2.123, 20.29], [0.746, 0.372, 18.723], [11.046, 3.866, 20.78], [4.872, 1.876, 17.772], [0.299, 2.422, 13.765], [3.359, 3.969, 15.477], [10.027, 4.884, 17.17], [6.911, 9.115, 20.487], [10.439, 9.781, 14.256], [5.897, 2.673, 16.239], [4.387, 9.114, 20.294], [4.425, 3.866, 22.249], [9.633, 5.615, 20.294], [3.133, 5.615, 21.879], [5.909, 9.218, 17.667], [1.256, 4.464, 15.464], [1.636, 2.098, 18.16], [3.132, 9.115, 21.878], [1.383, 1.126, 14.798], [9.675, 0.369, 22.241], [9.674, 7.366, 22.253], [8.382, 9.114, 21.875], [3.278, 3.214, 17.38], [11.05, 0.366, 20.774], [7.234, 3.865, 22.3], [4.384, 5.615, 20.293], [8.384, 2.117, 21.871], [4.424, 7.365, 22.248], [5.799, 0.367, 20.776], [7.236, 0.368, 22.3], [1.984, 3.864, 22.306], [3.709, 6.6, 18.313], [8.382, 5.615, 21.878], [3.184, 0.719, 18.077], [7.128, 3.889, 15.336], [1.986, 0.367, 22.301], [1.984, 7.368, 22.31], [7.234, 7.367, 22.303], [2.288, 7.738, 14.865], [6.616, 5.664, 16.318], [9.491, 7.014, 15.687], [5.796, 3.866, 20.775], [9.636, 9.112, 20.292], [5.292, 4.299, 14.258], [4.595, 9.309, 13.188], [1.662, 2.118, 20.487], [5.796, 7.364, 20.777], [2.373, 10.048, 13.748], [6.118, 8.106, 13.272], [5.804, 3.931, 18.658], [8.319, 4.022, 17.584], [5.33, 6.391, 15.895], [1.968, 9.899, 16.039], [5.097, 10.451, 16.292], [4.031, 5.775, 16.538], [8.58, 7.072, 14.507], [6.456, 9.279, 10.29], [2.446, 10.405, 10.112], [3.207, 9.926, 12.444], [1.364, 9.017, 14.626], [3.887, 8.443, 17.362], [0.735, 1.879, 16.47], [3.415, 0.932, 11.749], [2.293, 1.833, 11.0], [1.938, 7.32, 18.613], [8.956, 6.509, 18.003], [2.425, 6.676, 13.786]]}, "run_times": ["melt and quench of 2 cells with the learned potential PET-MAD, 64 runs (160 atoms): 2,552 to 5,423 s each on 4 vCPUs (AMD EPYC, Intel Xeon).", "r²SCAN relaxation, 127 runs (160 atoms): 100 to 763 s each on 16 vCPUs (AMD EPYC, Intel Xeon).", "HSE06 single point, 4 runs (160 atoms): 381 to 795 s each on 16 vCPUs (AMD EPYC, Intel Xeon)."]}